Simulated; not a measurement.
{"title": "Solution and diffusion of O in amorphous NbN", "host": "amorphous NbN", "guest": "O", "method": "Plane-wave PAW DFT in VASP 6.6.1, as means over periodic cells of 100 to 120 atoms that learned potentials quenched. The learned potential PET-MAD-S 1.6 mapped the guest's sites and hops. r²SCAN chose among them, and relaxed the lowest site and the highest saddle. PBEsol and RPBE are single points on those structures, scaled to their own volumes of the host, and may themselves prefer others. The searches, relaxations and vibrations used 400 eV, the k-point (¼, ¼, ¼), Gaussian smearing of 0.15 eV and, for most elements, cheaper PAW files. The final single points used 500 eV, a shifted 2×2×2 mesh and smearing of 0.1 eV, extrapolated to none, with the files N_GW_new, O_GW_new, Nb_sv. Atoms were moved without spin. r²SCAN's final run was repeated from starting moments for the glass alone, and for another structure if that or a rough test of its own gained over 0.01 eV. The lower counts, and the other methods have no spin. r²SCAN favours moments, so a few μB in a cell needn't mean that the real glass is magnetic. The potential's own forces on the glass alone were subtracted from it, and we added weak springs against the glass's rearrangements, which it puts too low. Sites and tops were ranked by DFT's single points, less the potential's estimate of their further relaxation, and it also chose the steps of DFT's relaxations. The highest saddle was converged on DFT's forces, has a negative curvature along its mode, and was relaxed to both sides. The energies of the other sites and tops are r²SCAN's single points at structures that the potential relaxed, and so are too high, and can lie over the converged saddle. The chain's neighbours and jumps are all the potential's, and its sample of places is spread evenly over the potential's ranking.", "lab_check": "This sort of case hasn't been checked against measurements. For H in metallic glasses, the same calculation mostly gave barriers that were too high, by 30 to 80%, and too low a D.", "known_errors": "Six cells with H, O or F were repeated in r²SCAN in four ways: on a 3×3×3 mesh, at 600 eV with more exact PAW files, relaxed on the final settings, and in a second program (our DFT code). The activation energy of diffusion moved by at most 0.08 eV or 6%, and the solution energy by at most 0.03 eV or 14% for H, and 0.11 eV or 3% for O and F. The search can err by more. A harder map, from another seed, changed neither energy in three cells with H. In six with O or F it left the solution energy alone, and changed the activation energy by −7 to +3%, or once by −13% through a fall of the glass's own. In three with Cl it moved the solution energy by −0.9 to +0.2 eV (up to 70%), and the activation energy by −8 to +39%. Relaxing four more sites in DFT gave a lower total energy in 2 of 12 cells with O or F, by 8 and 24% of the activation energy, perhaps through falls of the glass's own. No other guest had these tests. They came before a further search, with the guest in each host atom's place, which a cell names if it had it. Between the cells of one glass, the activation energy of diffusion has a standard deviation of about 15%. The solution energy's is 0.06 eV for H in alloys and 0.2 eV in nitrides and carbides (of a typical 0.4 eV), 0.2 to 0.3 eV for N, O and F (about 10%), 0.3 to 0.4 eV for B, C and Cl (35 to 50%), and 0.2, 0.45 and 0.7 eV for He, S and Ar (about 20%). Br's is 0.7 eV, as large as its typical value. A smaller difference between two hosts may be chance.", "the_host": {"cells": "3 periodic cells with no surface, chosen from four or five for a low energy and no strong Bragg peak, though so small a cell can be partly ordered or demixed. Learned potentials quenched them from the melt (NEP89, under 1 GPa, at about 100 K/ps; PET-MAD-S 1.6 at about 200 K/ps), with springs to keep hot anions from pairing. The learned PET-MAD-S 1.6 annealed each briefly and kept whichever of 500 or more local disturbances, swaps of unlike atoms among them, lowered it, and r²SCAN relaxed it to about zero stress, in our DFT code, which also gave its density and modulus. Such a glass can still settle further, and a deposited film can be more porous, less pure or crystalline.", "atoms_in_a_cell": {"N": 56, "Nb": 56}, "density_g_cm3": 7.47, "rough_bulk_modulus_GPa": 240.0}, "definitions": "The guest is one added, neutral atom in a cell of fixed size. No atom is taken out, so a slow reaction with the film could end lower. Its solution energy is that of the lowest site found, over the glass and one atom's share of triplet O₂ gas, in the same method. The activation energy of permeation is that of the highest saddle on the lowest chain of hops found that repeats without end, in whichever direction is easiest, from the same zero, and can be negative. That of diffusion is the difference of the two. Both are for a dilute guest that has found the lowest site, with no pores, surfaces or other guests, and none of the three includes vibrations. A chain restores the glass once in each period, so any easier way that leaves it changed, as by trading places with its atoms, is missed. Sites at which the potential shows that the glass has had a fall of its own aren't used. Where DFT still finds that the glass's moves at the site or the saddle lower it without the guest, that energy counts from the lower glass. The guest's own damage can hide such a fall, and none is taken out of the total energies of the chain and the other places. Vibrations are the guest's own, harmonic, with the host held, and at the saddle the two highest count. All three can be real there, since the unstable mode also moves the host. A zero-point term is to be added to its energy. D can be off by several orders of magnitude, and by most when cold. It's the chain's mean squared jump times the quantum harmonic rate from the lowest site over the highest saddle, with no tunnelling, no other sites filled and no other saddles. Its mean over the cells is geometric. A partial volume comes from the rise in pressure and the host's rough bulk modulus, and so does the estimated change at a relaxed volume, which isn't included in any value. Neighbours are at most 15% farther than the nearest atom, or 28% once each distance is divided by the sum of the two covalent radii. atoms_near gives the x, y and z from the guest, in Å, of the atoms within 3.4 Å. Charges are Bader's.", "means_over_the_cells": {"solution_energy_eV": {"r²SCAN": -4.21, "PBEsol": -3.96, "RPBE": -3.36}, "activation_energy_of_permeation_eV": {"r²SCAN": -1.46, "RPBE": -0.83}, "activation_energy_of_diffusion_eV": {"r²SCAN": 2.76, "PBEsol": 2.83, "RPBE": 2.53}, "zero-point_terms_eV": {"r²SCAN": {"solution_energy": 0.03, "activation_energy_of_permeation": 0.02, "activation_energy_of_diffusion": -0.01}}, "log10_of_D_in_m²_per_s": {"25 °C": {"r²SCAN": -53.4, "PBEsol": -54.6, "RPBE": -49.6, "spread": 5.0}, "100 °C": {"r²SCAN": -44.1, "PBEsol": -45.0, "RPBE": -41.0, "spread": 4.0}, "400 °C": {"r²SCAN": -27.5, "PBEsol": -28.0, "RPBE": -25.8, "spread": 2.2}}, "log10_of_the_ideal_gas's_pressure_in_bar_that_half_fills_the_lowest_site": {"25 °C": {"r²SCAN": -132.8, "PBEsol": -124.3, "RPBE": -104.1, "spread": 28.8}, "100 °C": {"r²SCAN": -104.3, "PBEsol": -97.5, "RPBE": -81.3, "spread": 23.0}, "400 °C": {"r²SCAN": -53.8, "PBEsol": -50.0, "RPBE": -41.0, "spread": 12.7}}}, "methods_agree_on_the_sign_of": {"solution_energy": true, "activation_energy_of_permeation": true}, "methods'_spread_as_a_%_of_the_activation_energy_of_diffusion": 11, "by_cell": {"cell 1": {"search": "On the potential, 220 starts, 100 shakes of the lower sites and 523 rough paths gave sites at 142 places over 1 Å apart, and 49 saddles. No saddles were found to join 14 of the paths that were refined, which count by their highest points. In its further search for the lowest site, 1450 starts had the guest in a host atom's place, and that atom in a hole beside it.", "solution_energy_eV": {"r²SCAN": -4.08, "PBEsol": -3.74, "RPBE": -3.27}, "activation_energy_of_diffusion_eV": {"r²SCAN": 2.79, "PBEsol": 2.85, "RPBE": 2.58}, "r²SCAN": {"lowest_site": {"neighbours_Å": "Nb 2.09, Nb 2.15, Nb 2.25, Nb 2.39", "charge_e": -1.32, "cell's_moment_μB": {"with_the_guest": 0.0, "glass_alone": 0.0}, "wavenumbers_per_cm": "249, 360, 548", "partial_volume_Å³": 7.2, "estimated_change_at_a_relaxed_volume_eV": 0.04, "host's_largest_move_Å": "N 3.35", "without_the_guest": "the glass relaxes to another state, at +0.37 eV on the searches' settings", "atoms_near": "Nb -1.21 1.19 1.22; Nb 0.85 -1.08 -1.65; Nb 0.61 1.93 -0.97; Nb 1.47 -0.71 1.74; N 1.73 -1.92 0.13; N 0.16 0.76 -2.60; N 2.64 0.70 0.80; N 0.37 0.94 2.71; N -2.94 0.64 0.06; N -1.28 2.71 -0.29; Nb -2.71 -1.39 0.15; N -2.14 -0.65 2.18; N -2.28 -0.97 -1.93; Nb -2.19 1.11 -1.97; N -1.30 -3.06 -0.07; N 0.10 -1.89 2.74"}, "highest_saddle": {"neighbours_Å": "Nb 1.97, Nb 2.06, Nb 2.10, Nb 2.35", "charge_e": -1.25, "cell's_moment_μB": {"with_the_guest": 0.0, "glass_alone": 0.0}, "wavenumbers_per_cm": "165, 500, 757", "partial_volume_Å³": 14.0, "estimated_change_at_a_relaxed_volume_eV": 0.03, "host's_largest_move_Å": "N 0.92", "without_the_guest": "the glass relaxes back", "atoms_near": "Nb 0.85 1.51 -0.94; Nb -0.18 -0.47 1.99; Nb -0.49 -1.91 -0.72; N -1.92 -1.07 0.63; Nb -2.03 0.64 -0.99; N -0.60 -0.53 -2.42; N 1.08 -2.22 0.80; N 1.70 1.87 0.90; N -1.13 2.48 -0.33; Nb 2.64 -0.88 0.22; N -1.50 1.24 2.07; N 2.39 0.26 -1.53; Nb 0.06 2.58 1.99; Nb 1.34 -1.20 -2.85"}, "total_energies_over_the_lowest_site's_on_the_searches'_settings_eV": {"an_even_sample_of_the_places": [["4 Nb", 0.33], ["4 Nb", 1.11], ["4 Nb", 1.76], ["4 Nb", 2.49], ["4 Nb", 2.84], ["3 Nb", 3.66], ["1 N, 4 Nb", 4.64], ["1 N, 3 Nb", 4.84], ["1 N, 3 Nb", 5.11], ["1 N, 3 Nb", 6.19]], "one_period_of_the_chain": [{"from": "4 Nb", "site_eV": 2.0, "jump_Å": 1.3, "through": "4 Nb", "converged_saddle_eV": 3.16}, {"from": "4 Nb", "site_eV": 2.71, "jump_Å": 0.2, "through": "4 Nb", "top_eV": 2.93}, {"from": "4 Nb", "site_eV": 2.85, "jump_Å": 0.2, "through": "4 Nb", "top_eV": 2.51}, {"from": "4 Nb", "site_eV": 2.37, "jump_Å": 0.3, "through": "4 Nb", "top_eV": 3.31}, {"from": "4 Nb", "site_eV": 2.15, "jump_Å": 1.5, "through": "3 Nb", "top_eV": 2.38}, {"from": "5 Nb", "site_eV": 1.51, "jump_Å": 2.6, "through": "3 Nb", "converged_saddle_eV": 2.85}, {"from": "4 Nb", "site_eV": 1.75, "jump_Å": 0.0, "through": "4 Nb", "top_eV": 2.69}, {"from": "4 Nb", "site_eV": 0.52, "jump_Å": 2.2, "through": "1 N, 4 Nb", "top_eV": 2.38}, {"from": "1 N, 4 Nb", "site_eV": 1.92, "jump_Å": 1.3, "through": "1 N, 3 Nb", "top_eV": 2.16}, {"from": "4 Nb", "site_eV": 1.11, "jump_Å": 0.1, "through": "5 Nb", "top_eV": 1.21}, {"from": "5 Nb", "site_eV": 1.21, "jump_Å": 0.0, "through": "5 Nb", "top_eV": 2.71}, {"from": "5 Nb", "site_eV": 1.52, "jump_Å": 3.0, "through": "3 Nb", "top_eV": 3.3}, {"from": "5 Nb", "site_eV": 1.09, "jump_Å": 0.3, "through": "5 Nb", "top_eV": 0.94}, {"from": "5 Nb", "site_eV": 0.86, "jump_Å": 1.8, "through": "3 Nb", "rough_path's_top_eV": 2.24}, {"from": "5 Nb", "site_eV": 2.05, "jump_Å": 1.0, "through": "5 Nb", "top_eV": 2.48}, {"from": "3 Nb", "site_eV": 0.9, "jump_Å": 1.7, "through": "5 Nb", "top_eV": 1.36}, {"from": "4 Nb", "site_eV": 0.74, "jump_Å": 1.3, "through": "5 Nb", "top_eV": 1.44}, {"from": "5 Nb", "site_eV": 1.44, "jump_Å": 1.1, "through": "5 Nb", "top_eV": 1.59}, {"from": "4 Nb", "site_eV": 1.37, "jump_Å": 3.4, "through": "3 Nb", "rough_path's_top_eV": 2.13}, {"from": "4 Nb", "site_eV": 0.48, "jump_Å": 2.4, "through": "2 N, 5 Nb", "rough_path's_top_eV": 3.11}, {"from": "1 N, 4 Nb", "site_eV": 2.68, "jump_Å": 0.2, "through": "1 N, 4 Nb", "top_eV": 2.61}, {"from": "4 Nb", "site_eV": 2.46, "jump_Å": 0.2, "through": "4 Nb", "top_eV": 2.42}, {"from": "4 Nb", "site_eV": 2.01, "jump_Å": 2.8, "through": "4 Nb", "rough_path's_top_eV": 2.52}, {"from": "5 Nb", "site_eV": 1.61, "jump_Å": 0.1, "through": "5 Nb", "top_eV": 1.67}, {"from": "5 Nb", "site_eV": 1.21, "jump_Å": 2.9, "through": "4 Nb", "top_eV": 1.79}, {"from": "4 Nb", "site_eV": 0.55, "jump_Å": 1.6, "through": "3 Nb", "top_eV": 1.93}, {"from": "4 Nb", "site_eV": 1.63, "jump_Å": 0.8, "through": "4 Nb", "top_eV": 2.22}, {"from": "4 Nb", "site_eV": 1.76, "jump_Å": 2.1, "through": "2 Nb", "top_eV": 2.72}, {"from": "4 Nb", "site_eV": 2.41, "jump_Å": 0.3, "through": "4 Nb", "top_eV": 2.65}]}}}, "cell 2": {"search": "On the potential, 220 starts, 100 shakes of the lower sites and 653 rough paths gave sites at 131 places over 1 Å apart, and 57 saddles. No saddles were found to join 23 of the paths that were refined, which count by their highest points. In its further search for the lowest site, 1453 starts had the guest in a host atom's place, and that atom in a hole beside it.", "solution_energy_eV": {"r²SCAN": -4.32, "PBEsol": -4.03, "RPBE": -3.38}, "activation_energy_of_permeation_eV": {"r²SCAN": -1.41, "PBEsol": -1.3}, "activation_energy_of_diffusion_eV": {"r²SCAN": 2.91, "PBEsol": 2.72, "RPBE": 2.5}, "r²SCAN": {"lowest_site": {"neighbours_Å": "Nb 2.09, Nb 2.17, Nb 2.19, Nb 2.26, Nb 2.35", "charge_e": -1.29, "cell's_moment_μB": {"with_the_guest": 0.0, "glass_alone": 0.0}, "wavenumbers_per_cm": "319, 441, 606", "partial_volume_Å³": 2.2, "estimated_change_at_a_relaxed_volume_eV": 0.02, "host's_largest_move_Å": "N 0.42", "without_the_guest": "the glass relaxes to another state, at +0.03 eV on the searches' settings"}, "highest_saddle": {"neighbours_Å": "Nb 2.09, Nb 2.13, Nb 2.21, Nb 2.29, Nb 2.36", "charge_e": -1.34, "cell's_moment_μB": {"with_the_guest": 0.0, "glass_alone": 0.0}, "wavenumbers_per_cm": "198, 436, 564", "partial_volume_Å³": 9.3, "estimated_change_at_a_relaxed_volume_eV": 0.04, "host's_largest_move_Å": "N 2.16", "without_the_guest": "the glass relaxes to another state, at +1.54 eV on the searches' settings", "atoms_near": "Nb 1.53 1.40 -0.29; Nb -2.08 -0.34 -0.26; Nb 0.43 -0.70 -2.05; Nb -0.85 1.51 1.50; Nb 1.67 -1.18 1.18; N 1.37 -1.87 -0.73; N 1.35 1.21 1.86; N 0.00 2.99 0.11; N 1.48 1.04 -2.41; N 3.03 0.14 0.11; Nb -1.08 -1.56 2.44; Nb -1.48 2.57 -1.26; N -2.34 -2.16 0.90; N -3.02 0.75 1.34"}, "total_energies_over_the_lowest_site's_on_the_searches'_settings_eV": {"an_even_sample_of_the_places": [["5 Nb", 0.72], ["4 Nb", 1.13], ["4 Nb", 2.0], ["1 N, 4 Nb", 2.28], ["4 Nb", 2.9], ["4 Nb", 2.78], ["1 N, 4 Nb", 3.92], ["1 N, 3 Nb", 4.66], ["1 N, 3 Nb", 5.64], ["1 N, 2 Nb", 5.85]], "one_period_of_the_chain": [{"from": "5 Nb", "site_eV": 3.02, "jump_Å": 1.9, "through": "5 Nb", "converged_saddle_eV": 3.08}, {"from": "4 Nb", "site_eV": 2.69, "jump_Å": 0.0, "through": "4 Nb", "top_eV": 2.69}, {"from": "4 Nb", "site_eV": 2.56, "jump_Å": 0.1, "through": "1 N, 4 Nb", "converged_saddle_eV": 3.03}, {"from": "4 Nb", "site_eV": 1.44, "jump_Å": 0.1, "through": "4 Nb", "top_eV": 1.84}, {"from": "4 Nb", "site_eV": 1.72, "jump_Å": 1.3, "through": "4 Nb", "rough_path's_top_eV": 2.93}, {"from": "4 Nb", "site_eV": 2.67, "jump_Å": 1.0, "saddle": "none on the potential"}, {"from": "1 N, 4 Nb", "site_eV": 1.62, "jump_Å": 2.6, "through": "1 N, 3 Nb", "rough_path's_top_eV": 2.34}, {"from": "5 Nb", "site_eV": 1.3, "jump_Å": 0.2, "through": "4 Nb", "top_eV": 1.42}, {"from": "4 Nb", "site_eV": 1.36, "jump_Å": 1.8, "through": "3 Nb", "top_eV": 1.97}, {"from": "4 Nb", "site_eV": 1.66, "jump_Å": 0.1, "through": "4 Nb", "top_eV": 1.8}, {"from": "4 Nb", "site_eV": 1.72, "jump_Å": 1.9, "through": "3 Nb", "top_eV": 2.76}, {"from": "4 Nb", "site_eV": 2.09, "jump_Å": 0.4, "through": "4 Nb", "top_eV": 2.39}, {"from": "4 Nb", "site_eV": 2.29, "jump_Å": 0.8, "through": "4 Nb", "top_eV": 2.66}, {"from": "4 Nb", "site_eV": 2.66, "jump_Å": 1.0, "saddle": "none on the potential"}, {"from": "4 Nb", "site_eV": 1.62, "jump_Å": 1.7, "through": "4 Nb", "top_eV": 2.5}, {"from": "4 Nb", "site_eV": 2.2, "jump_Å": 0.2, "saddle": "none on the potential"}, {"from": "4 Nb", "site_eV": 2.18, "jump_Å": 1.1, "through": "4 Nb", "top_eV": 2.22}, {"from": "4 Nb", "site_eV": 2.18, "jump_Å": 0.6, "through": "4 Nb", "top_eV": 2.46}, {"from": "4 Nb", "site_eV": 2.44, "jump_Å": 1.4, "through": "4 Nb", "top_eV": 3.03}, {"from": "5 Nb", "site_eV": 2.42, "jump_Å": 1.5, "through": "3 Nb", "top_eV": 3.19}, {"from": "4 Nb", "site_eV": 2.88, "jump_Å": 0.4, "through": "4 Nb", "top_eV": 3.02}, {"from": "4 Nb", "site_eV": 2.52, "jump_Å": 0.5, "through": "4 Nb", "top_eV": 2.84}, {"from": "4 Nb", "site_eV": 2.67, "jump_Å": 0.9, "through": "3 Nb", "top_eV": 2.8}, {"from": "1 N, 4 Nb", "site_eV": 2.76, "jump_Å": 0.7, "saddle": "none on the potential"}, {"from": "5 Nb", "site_eV": 1.64, "jump_Å": 0.2, "through": "5 Nb", "top_eV": 3.08}]}}}, "cell 3": {"search": "On the potential, 220 starts, 100 shakes of the lower sites and 513 rough paths gave sites at 126 places over 1 Å apart, and 31 saddles. No saddles were found to join 13 of the paths that were refined, which count by their highest points. Of its 201 minima, 4 weren't used, as the glass there had made a move that, on the potential, also lowers it without the guest. In its further search for the lowest site, 1450 starts had the guest in a host atom's place, and that atom in a hole beside it.", "solution_energy_eV": {"r²SCAN": -4.23, "PBEsol": -4.12, "RPBE": -3.43}, "activation_energy_of_permeation_eV": {"r²SCAN": -1.67, "PBEsol": -1.22, "RPBE": -0.91}, "activation_energy_of_diffusion_eV": {"r²SCAN": 2.56, "PBEsol": 2.9, "RPBE": 2.52}, "r²SCAN": {"lowest_site": {"neighbours_Å": "Nb 2.16, Nb 2.20, Nb 2.25, Nb 2.33", "charge_e": -1.29, "cell's_moment_μB": {"with_the_guest": 0.0, "glass_alone": 0.0}, "wavenumbers_per_cm": "289, 384, 475", "partial_volume_Å³": -0.2, "estimated_change_at_a_relaxed_volume_eV": 0.0, "host's_largest_move_Å": "Nb 0.28", "without_the_guest": "the glass relaxes back", "atoms_near": "Nb 1.15 -1.78 -0.41; Nb 1.15 0.49 1.81; Nb -1.92 -0.43 -1.10; Nb 0.40 1.60 -1.65; N -0.75 -2.14 -1.24; N 1.82 0.05 -1.92; N -0.55 1.95 1.77; Nb -1.83 0.24 2.22; N 2.63 -0.79 0.98; N -2.83 0.58 0.49; N -0.10 -1.00 2.80; N -0.98 0.41 -2.82; N 2.24 2.12 0.34; Nb -1.81 2.52 0.14; N 0.51 -3.05 1.06"}, "highest_saddle": {"neighbours_Å": "Nb 2.16, Nb 2.19, Nb 2.23, N 2.42, Nb 2.51, Nb 2.62, Nb 2.70", "charge_e": -1.26, "cell's_moment_μB": {"with_the_guest": 0.0, "glass_alone": 0.0}, "wavenumbers_per_cm": "161i, 439, 516", "partial_volume_Å³": 5.6, "estimated_change_at_a_relaxed_volume_eV": 0.04, "host's_largest_move_Å": "N 1.49", "without_the_guest": "the glass relaxes to another state, at +1.04 eV on the searches' settings", "atoms_near": "Nb 1.17 1.80 0.25; Nb -1.52 -1.46 0.58; Nb 1.24 -0.64 -1.74; N -0.53 -1.73 -1.61; N 1.00 1.40 -1.80; Nb -1.86 1.51 0.76; N -0.06 1.50 2.01; Nb 1.84 -1.68 0.80; Nb -1.54 -0.02 -2.23; N 2.68 0.24 -0.30; N -2.70 0.09 -0.45; N 0.17 -2.94 0.92; N -0.72 3.18 0.06; Nb -1.32 0.02 3.05; Nb 1.59 0.50 2.91"}, "total_energies_over_the_lowest_site's_on_the_searches'_settings_eV": {"an_even_sample_of_the_places": [["4 Nb", 1.3], ["4 Nb", 1.36], ["3 Nb", 2.11], ["4 Nb", 2.52], ["4 Nb", 2.67], ["4 Nb", 3.29], ["1 N, 4 Nb", 4.12], ["1 N, 3 Nb", 5.08], ["1 N, 3 Nb", 6.43], ["1 N, 3 Nb", 6.39]], "one_period_of_the_chain": [{"from": "4 Nb", "site_eV": 1.3, "jump_Å": 2.1, "through": "2 N, 5 Nb", "converged_saddle_eV": 2.82}, {"from": "4 Nb", "site_eV": 2.52, "jump_Å": 0.2, "through": "5 Nb", "top_eV": 3.22}, {"from": "4 Nb", "site_eV": 2.8, "jump_Å": 1.7, "through": "3 Nb", "top_eV": 3.18}, {"from": "3 Nb", "site_eV": 3.04, "jump_Å": 0.7, "saddle": "none on the potential"}, {"from": "3 Nb", "site_eV": 1.76, "jump_Å": 3.0, "through": "2 Nb", "top_eV": 2.09}, {"from": "4 Nb", "site_eV": 0.16, "jump_Å": 2.7, "through": "1 N, 4 Nb", "top_eV": 2.75}, {"from": "4 Nb", "site_eV": 1.43, "jump_Å": 0.4, "through": "4 Nb", "top_eV": 2.65}, {"from": "4 Nb", "site_eV": 1.07, "jump_Å": 2.0, "through": "3 Nb", "top_eV": 3.07}, {"from": "5 Nb", "site_eV": 0.87, "jump_Å": 1.3, "through": "4 Nb", "top_eV": 1.09}, {"from": "4 Nb", "site_eV": 0.8, "jump_Å": 2.5, "through": "4 Nb", "rough_path's_top_eV": 1.71}, {"from": "3 Nb", "site_eV": 1.23, "jump_Å": 1.1, "through": "3 Nb", "rough_path's_top_eV": 1.57}, {"from": "4 Nb", "site_eV": 1.63, "jump_Å": 1.8, "through": "2 Nb", "top_eV": 2.21}, {"from": "4 Nb", "site_eV": 1.39, "jump_Å": 1.2, "through": "3 Nb", "top_eV": 1.48}]}}}}, "doubts": ["Some of these results are doubtful; see the notes after them."], "notes_on_the_results": {"doubts": ["In cell 1, at the lowest site one of the host's N atoms has moved 3.3 Å, to another place. The search can miss lower sites of that sort, and the way to this one wasn't calculated.", "In cell 2, the guest at another site set off a fall of the glass's own, of 0.22 eV in r²SCAN on the searches' settings, so this cell isn't fully settled. Counted from that lower glass, the site was less deep. That glass's own saddles weren't calculated, so the activation energies are unsure by about as much as the fall."]}, "run_times": ["r²SCAN relaxation of the glass alone, in VASP, 3 runs (112 atoms): 772 to 1,135 s each on 16 vCPUs (AMD EPYC).", "a map of the guest's sites and hops on the learned potential PET-MAD-S 1.6, 3 runs (113 atoms): 2,900 to 7,052 s each on 32 vCPUs (AMD EPYC).", "r²SCAN single points, relaxations and vibrations at the guest's sites, in VASP, 7 runs (113 atoms): 747 to 3,688 s each on 32 vCPUs (AMD EPYC, Intel Xeon).", "final r²SCAN single point without spin, in VASP, 10 runs (112 to 113 atoms): 878 to 1,524 s each on 32 vCPUs (AMD EPYC, Intel Xeon).", "final r²SCAN single point with spin, in VASP, 3 runs (112 atoms): 1,455 to 2,283 s each on 32 vCPUs (AMD EPYC).", "r²SCAN single points with and without spin, in VASP, 7 runs (113 atoms): 596 to 1,429 s each on 16 vCPUs (AMD EPYC, Intel Xeon).", "final PBEsol single point without spin, in VASP, 10 runs (112 to 113 atoms): 293 to 608 s each on 32 vCPUs (AMD EPYC, Intel Xeon).", "final RPBE single point without spin, in VASP, 10 runs (112 to 113 atoms): 419 to 576 s each on 32 vCPUs (AMD EPYC, Intel Xeon).", "r²SCAN relaxation of the glass with its guest taken out, in VASP, 19 runs (112 atoms): 580 to 2,641 s each on 16 vCPUs (AMD EPYC, Intel Xeon).", "r²SCAN single points, saddles and vibrations along the guest's chains of hops, in VASP, 3 runs (113 atoms): 12,376 to 21,227 s each on 32 vCPUs (AMD EPYC, Intel Xeon).", "the guest in the host's atoms' places, on the learned potential PET-MAD-S 1.6, 3 runs (113 atoms): 1,520 to 2,123 s each on 32 vCPUs (AMD EPYC, Intel Xeon).", "r²SCAN single points of the guest's gas or crystal, in VASP (2 atoms): 526 s on 16 vCPUs (AMD EPYC).", "PBEsol single points of the guest's gas or crystal, in VASP (2 atoms): 488 s on 16 vCPUs (AMD EPYC).", "RPBE single points of the guest's gas or crystal, in VASP (2 atoms): 416 s on 16 vCPUs (AMD EPYC)."]}